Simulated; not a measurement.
{"formula": "Ti3Ni2Pt", "space_group": "P2/m", "property": "Bader charges", "method": {"name": "r²SCAN, with Bader's analysis of the density", "program": "our DFT code", "known_error": "In our tests on over 100 crystals, our DFT code's and VASP's mean charges of an element differed by 0.01 e in the median, and by about 0.3 e at most, in perchlorates, where our DFT code's match a calculation with all the electrons."}, "notes": ["Sites are numbered by element in the order of the structure's list, and are given only where an element's atoms differ by 0.05 e or more.", "A Bader charge is not an oxidation state: in a salt it's usually smaller, and in an alloy it also counts how the atoms share the space.", "Our own script averages the atoms' charges, and gives any maximum of the density on a bond between two like atoms of a non-metal or metalloid to those atoms.", "Electrons between the atoms, as in an electride, count as an atom's unless the density has a maximum there.", "The values leave out spin–orbit coupling.", "The remaining notes are on the crystal's structure and ground state.", "r²SCAN can give a metal moments that are too large, or that the real one lacks, and can choose the wrong order."], "caution": "The crystal's structure or ground state is in some doubt; see the notes after the results.", "values": {"mean_charges_e": {"Ti": 1.32, "Ni": -1.15, "Pt": -1.66}, "charges_of_unlike_sites_e": {"Ti1": 1.37, "Ti2": 1.3}, "mean_basin_volumes_Å3": {"Ti": 10.1, "Ni": 16.2, "Pt": 21.5}}, "structure": {"cell": {"a": 4.652, "b": 2.78, "c": 6.782, "beta": 105.76}, "sites": [["Ti", "1a", 0, 0, 0], ["Ti", "2m", 0.2738, 0, 0.6446], ["Ni", "2n", 0.2548, 0.5, 0.3275], ["Pt", "1e", 0.5, 0.5, 0]], "relaxed_in": "r²SCAN", "starting_structure": "a calculated one from the Alexandria database"}, "ground_state": {"method": "r²SCAN", "program": "our DFT code", "energy_above_hull_meV_per_atom": 60, "magnetic_order": "ferromagnetic", "kind_of_order_is_decided_in_this_method": false}, "notes_on_the_results": {"notes": ["The remaining notes are on the crystal's structure and ground state.", "The crystal's relaxation began in space group Cmmm with 6 atoms in the primitive cell, and didn't keep that symmetry.", "The magnetic order is undecided, since the lowest states are too close to rank with confidence."]}, "run_times": {"this_property": ["Our DFT code, r²SCAN single point with Bader charges (12 atoms, 528 k-points, spin-polarised): 1.9 min on 16 vCPUs (Intel Xeon)."]}}